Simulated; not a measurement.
{"subject": "a clean grain boundary", "material": "W (bcc)", "boundary": "Σ41 (338)[1-10] symmetric tilt boundary", "method": "Plane-wave PAW DFT in our DFT code, at 0 K, without vibrations or spin–orbit coupling. The cell is a periodic bicrystal of 74 atoms, with two equivalent boundaries about 13 Å apart. r²SCAN relaxed its atoms (to 0.01 eV/Å, from a shaken start in place of the program's test for saddles) and its third vector, with the other two held at r²SCAN's bulk lattice. The boundary's energy is the bicrystal's excess over the perfect crystal, on the same k-points in the plane. The work of separation is the energy to part one boundary into two faces in the same repeat, so it has no plastic work and no larger reconstruction. The faces are as the cut leaves them, and may keep part of the boundary. r²SCAN relaxed the faces on a coarser mesh, and their energy is on the bicrystal's. The values in PBEsol and RPBE are single points on r²SCAN's structures, scaled evenly to each method's own bulk volume. The bicrystal's mesh has 78 k-points, a Gaussian smearing of 0.15 eV is extrapolated to none, and the smooth cutoff's middle is 450 eV in r²SCAN, 450 eV in PBEsol and 450 eV in RPBE. The search for lower electronic states was on for these energies.", "search": "Potentials only proposed the structures. 2,960 trials, many with annealing, varied the grains' slide and the boundary's number of atoms, in repeats of up to 2 coincidence cells. Most ran on the learned potential NEP89, and the learned potential PET-MAD ranked the best. The first two searches, which were independent, ended on the same energy. r²SCAN relaxed 3 candidates, and this is the lowest that ended soundly, or the simplest within 0.003 J/m² plus 0.7% of it. The cut is the weakest that the potential found among 56 flat and wavy ones.", "lab_check": "This sort missed its lab check, of clean boundaries in metals. The median of three of our higher-energy boundaries stood for a polycrystal. The energies were measured hot, and ours are at 0 K. Works of separation are unchecked.", "our_tests": "These are of samples from all our crystals. Of 62 boundaries searched again, about three times as long and from other seeds, 4 fell by 3 to 5% in energy and no other by over 1%. In 30, grains 1.7 times as thick changed the energy by 1.3% on average (at most 6.5%), and the excess volume by 0.03 Å (10% of its mean). Relaxing 13 again, with no symmetry and the program's own tolerances and test for saddles, left 12 within 0.5%, while one grain of the other transformed. On six, VASP's r²SCAN was within 3% of our DFT code's in the work of separation, and in the energy within 4%, or 0.003 J/m² for a twin of 0.02.", "geometry": {"relation": "The upper grain is the lower one turned by 180° about the boundary's normal.", "disorientation_deg": 55.9, "lower_grain's_directions": {"x": "[1-10]", "y": "[44-3]"}, "r²SCAN_lattice_constants_A": [3.169, 3.169, 3.169], "in_series": ["symmetric tilt about [1-10], at 55.9° (the tilt angle, which is 0° on (001))"]}, "boundary_energy_J_m2": {"r²SCAN": 2.482, "PBEsol": 2.356, "RPBE": 2.193}, "work_of_separation_J_m2": {"r²SCAN": 5.44, "PBEsol": 5.64, "RPBE": 4.74}, "agreement": "The methods agree on the sign of the boundary's energy, and span 12% of r²SCAN's value. The methods agree on the sign of the work of separation, and span 17% of r²SCAN's value.", "r²SCAN_plain_faces": {"about": "r²SCAN relaxed the perfect crystal's slab, 14 Å thick or more and in its smallest repeat, at the flat cut on this plane that the potential found weakest. Where the grains' planes differ, it's the mean of their two slabs. The work to those faces is the work of that cleaving less the boundary's energy.", "work_of_cleaving_the_perfect_crystal_J_m2": 7.89, "work_of_separation_to_those_faces_J_m2": 5.41}, "r²SCAN_form": {"about": "A bond joins atoms within 3.83 Å. An atom is disturbed if its nearest shells, of twelve or more atoms, lie, as a root mean square, over a tenth of the shortest bond from their places in either grain. A hole's radius is the distance from its middle to the nearest nucleus. Counts are for one boundary.", "excess_volume_A3_per_A2": 0.3, "repeat_in_coincidence_cells": 1, "repeat's_area_A2": 45.5, "the_boundary's_plane_is": "no mirror or glide plane", "disturbed_atoms_per_nm2": 30.8, "net_bonds_missing_per_nm2": 11.0, "bonds_cut_in_separation_per_nm2": 55.0, "shortest_distances_A": {"bicrystal": {"W–W": 2.51}, "bulk": {"W–W": 2.74}}, "roomiest_hole's_radius_A": {"bicrystal": 2.21, "bulk": 1.77}}, "r²SCAN_sites": {"about": "The 12 most disturbed of the boundary's unlike sites, and then the bulk's.", "columns": ["element", "height_over_the_boundary_A", "in_each_repeat", "bonds", "shortest_bond_A", "mean_bond_A", "voronoi_volume_A3", "bader_charge_e"], "rows": [["W", -0.08, 1, 11, 2.51, 2.78, 15.4, -0.2], ["W", 0.2, 1, 16, 2.71, 3.18, 20.4, 0.28], ["W", -0.02, 1, 14, 2.71, 3.03, 17.6, -0.05], ["W", -0.06, 1, 14, 2.76, 2.95, 16.4, 0.01], ["W", -1.37, 1, 13, 2.57, 2.9, 15.9, -0.01], ["W", -2.28, 1, 13, 2.51, 2.96, 17.0, -0.02], ["W", -1.54, 1, 13, 2.7, 3.01, 18.0, -0.08], ["W", 1.22, 1, 13, 2.58, 2.88, 15.5, -0.05], ["W", -1.43, 1, 13, 2.72, 2.93, 16.5, -0.04], ["W", 1.48, 1, 13, 2.71, 2.97, 17.4, -0.02], ["W", 1.33, 1, 13, 2.72, 2.92, 16.3, -0.05], ["W", 2.13, 1, 13, 2.52, 2.91, 16.2, -0.04], ["W", "bulk", null, 14, 2.74, 2.93, 15.9, 0.0]]}, "r²SCAN_other_forms": [{"repeat_in_coincidence_cells": 2, "boundary_energy_J_m2": 2.686, "excess_volume_A3_per_A2": 0.3}], "r²SCAN_structure": {"about": "The relaxed bicrystal, in Cartesian Å. One boundary lies at z = 13.25, and the other at about 0.", "cell": [[4.482, 0.0, 0.0], [-2.241, 10.146, 0.0], [0.0, 0.0, 26.506]], "atoms": ["W 1.12 0.67 0.20", "W -1.12 8.07 1.22", "W -1.12 5.33 1.33", "W 3.36 2.61 1.48", "W 1.12 10.13 2.13", "W 1.12 7.30 2.48", "W 1.12 4.57 2.66", "W 1.12 1.90 2.92", "W -1.12 9.33 3.48", "W -1.12 6.54 3.83", "W 3.36 3.84 4.07", "W 3.36 1.17 4.44", "W 1.12 8.56 4.86", "W 1.12 5.82 5.19", "W 1.12 3.13 5.47", "W 1.12 0.42 5.85", "W -1.12 7.81 6.24", "W -1.12 5.10 6.57", "W 3.36 2.40 6.89", "W 1.12 9.79 7.27", "W 1.12 7.08 7.68", "W 1.12 4.39 7.96", "W 1.12 1.65 8.26", "W -1.12 9.04 8.68", "W -1.12 6.38 9.09", "W 3.36 3.67 9.31", "W 3.36 0.87 9.62", "W 1.12 8.31 10.26", "W 1.12 5.64 10.50", "W 1.12 2.89 10.65", "W 1.12 0.05 10.97", "W -1.12 7.60 11.71", "W 3.36 4.84 11.82", "W 3.36 2.07 11.89", "W 1.12 1.25 13.18", "W 1.12 4.01 13.19", "W 1.12 6.77 13.23", "W 1.12 9.48 13.45", "W 3.36 2.07 14.47", "W 3.36 4.81 14.58", "W -1.12 7.54 14.73", "W 1.12 0.02 15.38", "W 1.12 2.84 15.73", "W 1.12 5.57 15.92", "W 1.12 8.25 16.17", "W 3.36 0.81 16.73", "W 3.36 3.60 17.08", "W -1.12 6.30 17.32", "W -1.12 8.98 17.70", "W 1.12 1.59 18.11", "W 1.12 4.33 18.44", "W 1.12 7.02 18.72", "W 1.12 9.73 19.10", "W 3.36 2.33 19.50", "W 3.36 5.04 19.83", "W -1.12 7.75 20.14", "W 1.12 0.36 20.52", "W 1.12 3.07 20.93", "W 1.12 5.75 21.21", "W 1.12 8.49 21.51", "W 3.36 1.11 21.93", "W 3.36 3.77 22.34", "W -1.12 6.48 22.57", "W -1.12 9.28 22.87", "W 1.12 1.83 23.51", "W 1.12 4.51 23.75", "W 1.12 7.26 23.90", "W 1.12 10.09 24.23", "W 3.36 2.55 24.96", "W -1.12 5.30 25.07", "W -1.12 8.07 25.14", "W 1.12 8.89 26.43", "W 1.12 6.14 26.45", "W 1.12 3.37 26.48"]}, "run_times": ["search for the boundary's low forms, on the learned potential NEP89 (in LAMMPS) and the learned potential PET-MAD, 2 runs: 826 to 833 s each on 16 vCPUs (AMD EPYC).", "r²SCAN relaxation of the bulk, in our DFT code (1 atoms): 18 s on 16 vCPUs (AMD EPYC).", "r²SCAN relaxation of one form of the boundary, with single points of it and of the perfect crystal, in our DFT code, 2 runs (72 to 74 atoms): 644 to 662 s each on 16 vCPUs (Intel Xeon).", "r²SCAN relaxation of one form of the boundary, with single points of it and of the perfect crystal, in our DFT code (146 atoms): 1,219 s on 32 vCPUs (AMD EPYC 9755).", "r²SCAN single points of the bicrystal and the perfect crystal, in our DFT code (74 atoms): 683 s on 16 vCPUs (AMD EPYC).", "search for the weakest cut, on the learned potential PET-MAD (74 atoms): 73 s on 16 vCPUs (AMD EPYC).", "r²SCAN relaxation and single point of the cleaved cell, in our DFT code, 2 runs (41 to 74 atoms): 396 to 6,120 s each on 16 vCPUs (AMD EPYC, Intel Xeon).", "PBEsol relaxation of the bulk, in our DFT code (1 atoms): 13 s on 16 vCPUs (AMD EPYC).", "PBEsol single points of the bicrystal and the perfect crystal, in our DFT code (74 atoms): 404 s on 16 vCPUs (Intel Xeon).", "PBEsol single point of the cleaved cell, in our DFT code (74 atoms): 1,462 s on 16 vCPUs (Intel Xeon).", "RPBE relaxation of the bulk, in our DFT code (1 atoms): 14 s on 16 vCPUs (AMD EPYC).", "RPBE single points of the bicrystal and the perfect crystal, in our DFT code (74 atoms): 849 s on 16 vCPUs (Intel Xeon).", "RPBE single point of the cleaved cell, in our DFT code (74 atoms): 870 s on 16 vCPUs (Intel Xeon).", "r²SCAN single points of the bicrystal and the perfect crystal, in our DFT code (146 atoms): 2,080 s on 32 vCPUs (AMD EPYC).", "search for the perfect crystal's weakest flat cut, on the learned potential PET-MAD (41 atoms): 20 s on 8 vCPUs (Intel Xeon)."]}